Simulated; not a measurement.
{"title": "Selective deposition: binding and first reactions of BuSH [butanethiol] on α-cristobalite SiO₂(101) with 4.9 single silanols per nm²", "notation": "A star marks what is bound to the surface.", "series": [{"series": "Selective deposition: BuSH [butanethiol] on each surface", "what_changes": "the surface"}, {"series": "Selective deposition: each inhibitor on α-cristobalite SiO₂(101) with 4.9 single silanols per nm²", "what_changes": "the inhibitor"}], "method": {"slab": "The slab was cut from the bulk crystal, with two sheets of tetrahedra. Its lowest layers are held at the bulk's places, and their cut bonds are capped with H. Its top was annealed with the learned potential PET-MAD-S 1.6, and r²SCAN+rVV10 then chose among several forms. For this record DFT relaxed all but the 40 held atoms of the slab's 112 (Si₃₂H₁₆O₆₄), in a periodic cell of 12.86 by 12.86 Å at 99° (1.63 nm²) that is 30 Å high.", "dft": "Plane-wave PAW DFT, with a cutoff of 540 eV (around which the plane waves fade out), the Γ point alone, Gaussian smearing of 0.01 eV and a dipole correction. Each gas is one molecule in a box, at the same cutoff. Structures were converged on r²SCAN+rVV10's own forces, to 0.03 eV/Å unless a doubt says otherwise, by our optimiser, in which a learned potential only chooses the next point. Each energy is then a single point with a search for lower electronic states, magnetic ones included. The values in HSE06-D3(BJ), optB88-vdW, rev-vdW-DF2 and ωB97M-V are such single points on r²SCAN+rVV10's structures, and not those methods' own minima or saddles.", "search_for_poses": "Poses of the whole molecule were proposed by the learned potential PET-MAD-S 1.6.0 and another learned potential, from 240 starts and by brief heating. DFT relaxed 7 of the lowest. The bound state is the lowest that stayed whole, of those and of the reactions' own starts, and a lower one may exist.", "search_for_reactions": "The sorts of reaction were chosen by rule, from the molecule's groups and the face's sites. Each was searched with the potential PET-MAD (PET-MAD-S 1.6, learned from r²SCAN without spin), with D3(BJ) added, from many docked starts at a few sites of each kind and from the lowest poses, by climbing from half-made bonds and by driving them. A second search with a learned potential proposed further paths. DFT followed the likeliest paths of the likeliest sorts, going by their tops and by how firmly their products are held. A product is its own path's, and a lower one may lie at another site. A saddle has a negative curvature in DFT, and was followed down on both sides. No barrier was searched for between the gas, the bound state and a path's own start. A lower path, or another reaction altogether, may exist.", "warnings": "The optimiser's points go through the program's interface for dynamics, which can warn of a trajectory's energy whenever the search jumps to an unrelated structure. A real change of electronic state at a given structure shows against its single point, and is then listed as a doubt.", "states": "All of these are r²SCAN+rVV10's, unless a key names another method. An atom's number is its place in the cell, and a bonded neighbour is any atom within about 1.3 times the sum of the covalent radii, which at a saddle can be a mere contact. Energies count from the surface before the step, with any arriving gas far away. An imaginary wavenumber is from DFT's curvature along a direction that the optimiser's model gave, so its size is a lower limit. A slab's gap and edges are those of the whole thin slab at its k-points, surface states and underside included, so they aren't the material's own. Where a molecule has no bound empty level, its LUMO is a state of its box. The dipole is the whole cell's, and is positive where its positive end is on top. Lists of vibrations hold the other atoms still, and so can give a smaller imaginary one. Positions are those of the molecule and the atoms that hold it, with the vacuum along +z."}, "known_errors": ["This method's transition states missed our check against measurements: r²SCAN+rVV10 put 18 of 19, mostly of small molecules on silicon and metals, lower against the gas than experiments do, and was off by 0.38 eV on average (76% of their mean size, or 3.7 decades in a rate at 250 °C), and rev-vdW-DF2 by 0.30 eV (59%). A second check judged r²SCAN+rVV10's mean errors by pass marks that we fixed beforehand. Its measurements are mostly of small molecules, and its desorptions mostly of weakly bound ones, near 200 K. The 55 free-energy barriers to desorption from metals were 22% off, mostly too high, which passes, but is no better than guessing one value for all (rev-vdW-DF2 was 30% off, mostly too low, and misses). Without Au and Ag r²SCAN+rVV10's error is 32%, which would miss. The 31 on bare oxides and graphite were 18% off, which passes (rev-vdW-DF2 was 29% off, and misses). The 20 prefactors of desorption were 1.5 decades off, mostly too high, which only just passes, but is no better than guessing one value for all. The 16 free-energy barriers to a first reaction on metals were 26% off, mostly too low, which misses (rev-vdW-DF2 was 26% off, mostly too low, and misses). The 14 free-energy barriers to a layer's decomposition on metals were 51% off, mostly too high, which misses, and is no better than guessing one value for all (rev-vdW-DF2 was 50% off, and misses). The worst was four times too high, in a perfect layer that left its fragments no free site, and 3 more layers gave no value. The 10 chances that a precursor reacts at a collision were 4.2 decades off, too high in 8, which misses, and is no better than guessing one value for all (rev-vdW-DF2 was 4.0 decades off, too high in 8, and misses). About half of those references are our estimates from the dose that saturates a face, whereas the calculation is for its best site. The 12 chances that H₂ or CH₄ reacts at a collision with a metal were 1.6 decades off, too high in 12, which passes (rev-vdW-DF2 was 1.0 decades off, too high in 10, and passes). The 43 full layers' densities were 27% off, which misses. On metals the outcome was right for 42 of 43 molecules that react on heating, and 18 of 27 that leave whole, which misses. Another 5 of its slowest cases hadn't ended. No rate was checked for a precursor of Mo, Ru or Hf, on a native oxide, or for any precursor on a layer.", "In r²SCAN+rVV10, 39 bound states moved by 0.02 eV on average (1% of the binding), and by 0.2 eV at most. The tops of 34 fastest reactions moved by 0.11 eV (11% of the barrier): four were lower by 0.1 to 0.5 eV, and three were higher, the worst by 0.8 and 1.2 eV. Once a slower reaction's top fell by 0.5 eV, which made it the fastest. Both searches share their potentials and their rules for sites, so they can miss the same path.", "Outside the rates, energies are electronic ones, extrapolated to no smearing, with no zero-point, thermal or entropy terms and no spin–orbit coupling. They hold for this slab and coverage, and the slab's size wasn't varied for this case.", "The face is one ideal slab, without steps, defects or impurities other than any that its description names, and it carries one such molecule in each cell.", "These are calculated steps on ideal slabs, and no forecast of whether or where a film grows, even where the methods agree. A rule that we built on such steps called 22 of 50 published cases of selective deposition rightly (44%), where always saying “no selectivity” gets 25."], "binding": {"value": {"quantity": "adsorption energy, which is negative where it binds. With its sign turned it's the barrier to desorption, if none lies in the way of adsorption", "eV": {"r²SCAN+rVV10": -0.71, "HSE06-D3(BJ)": -0.77, "optB88-vdW": -0.83, "rev-vdW-DF2": -0.65, "ωB97M-V": -0.68}, "agreement": "The slab's 5 methods with dispersion agree on the sign, and span 0.18 eV, or 25% of r²SCAN+rVV10's value."}, "relaxed_poses_above_the_lowest_in_r²SCAN+rVV10_eV": "0.00, 0.00, 0.00, 0.01, 0.01, 0.04, 0.07. These are the relaxations' own energies, before any search for a lower magnetic state.", "held_by": "1 hydrogen bond between its S and the face's H and 1 hydrogen bond between its H and the face's O", "shortest_distances_Å": {"its S to the face's H": 2.18, "its H to the face's O": 2.29}, "states": {"the surface alone": {"bonded_neighbours_Å": {"O105": "H109 0.96, Si81 1.63", "H110": "O106 0.96"}, "bader_charges_e": {"O105": -1.45, "H110": 0.62}, "gap_eV": {"r²SCAN+rVV10": 6.72, "HSE06-D3(BJ)": 7.77}, "band_edges_from_the_vacuum_eV": {"r²SCAN+rVV10": {"highest_filled": -8.31, "lowest_empty": -1.59}, "HSE06-D3(BJ)": {"highest_filled": -9.17, "lowest_empty": -1.4}}, "dipole_e_Å": -0.08}, "the free molecule": {"bonded_neighbours_Å": {"S117": "H127 1.34, C116 1.82", "H127": "S117 1.34"}, "bader_charges_e": {"S117": 0.0, "H127": -0.06}, "homo_lumo_gap_eV": {"r²SCAN+rVV10": 5.37, "HSE06-D3(BJ)": 5.76}}, "the bound molecule": {"bonded_neighbours_Å": {"O105": "H109 0.96, Si81 1.62", "H110": "O106 0.98", "S117": "H127 1.35, C116 1.83", "H127": "S117 1.35"}, "bader_charges_e": {"O105": -1.45, "H110": 0.61, "S117": -0.06, "H127": 0.02, "sum over the atoms from the gas": 0.07}, "gap_eV": {"r²SCAN+rVV10": 4.91, "HSE06-D3(BJ)": 5.68}, "dipole_e_Å": 0.09}}, "vibrations": {"method": "r²SCAN+rVV10, harmonic, with imaginary wavenumbers written as negative", "moving_atoms": "C4H10S", "zero_point_energy_less_the_reactants_eV": 0.05, "wavenumbers_per_cm": [3096, 3086, 3071, 3059, 3042, 3037, 3016, 3004, 2997, 2637, 1510, 1507, 1492, 1480, 1462, 1390, 1381, 1335, 1327, 1305, 1252, 1229, 1136, 1107, 1065, 1022, 960, 898, 859, 771, 733, 710, 427, 401, 337, 321, 182, 161, 137, 104, 102, 71, 65, 45, 30]}, "positions_Å": "Si81 5.06 12.23 12.77; O105 4.95 11.55 14.24; O106 1.17 14.64 14.20; H109 4.63 10.64 14.28; H110 1.94 14.59 14.81; C113 8.80 14.14 16.55; C114 7.61 14.89 15.98; C115 6.30 14.17 16.26; C116 5.09 14.88 15.69; S117 3.52 14.10 16.22; H118 8.67 13.94 17.62; H119 8.92 13.16 16.06; H120 9.73 14.70 16.45; H121 7.73 15.03 14.90; H122 7.57 15.90 16.41; H123 6.34 13.15 15.84; H124 6.17 14.05 17.34; H125 5.11 14.93 14.60; H126 5.02 15.91 16.06; H127 3.76 12.90 15.66"}, "reactions": [{"sort": "condensation of its S–H with the face's O–H group", "equation": "OH* + BuSH → SBu* + H₂O", "reacting_bonds": {"where_the_path's_search_began": "in place of an OH bonded to one Si, with the molecule's hydrogen going straight to the OH", "bonds_to_form": ["H127–O105", "Si81–S117"], "bonds_to_break": ["S117–H127", "Si81–O105"]}, "outcome": "Two saddles were found on the path.", "values": [{"quantity": "barrier, from the bound molecule to the highest saddle", "eV": {"r²SCAN+rVV10": 1.55, "HSE06-D3(BJ)": 1.56, "optB88-vdW": 1.57, "rev-vdW-DF2": 1.48, "ωB97M-V": 1.67}, "agreement": "The slab's 5 methods with dispersion span 0.19 eV, or 12% of r²SCAN+rVV10's value."}, {"quantity": "energy of the highest saddle, from the reactants apart", "eV": {"r²SCAN+rVV10": 0.84, "HSE06-D3(BJ)": 0.79, "optB88-vdW": 0.73, "rev-vdW-DF2": 0.83, "ωB97M-V": 0.99}, "agreement": "The slab's 5 methods with dispersion agree on the sign, and span 0.26 eV, or 31% of r²SCAN+rVV10's value."}, {"quantity": "energy of the path's last minimum, from the reactants apart. It lies near or above the products apart, and no barrier between the two is known", "eV": {"r²SCAN+rVV10": 0.38, "HSE06-D3(BJ)": 0.34, "optB88-vdW": 0.33, "rev-vdW-DF2": 0.5, "ωB97M-V": 0.38}, "agreement": "The slab's 5 methods with dispersion agree on the sign, and span 0.17 eV, or 45% of r²SCAN+rVV10's value."}, {"quantity": "reaction energy with the by-product in the gas, from the reactants apart", "eV": {"r²SCAN+rVV10": 0.31, "HSE06-D3(BJ)": 0.12, "optB88-vdW": 0.15, "rev-vdW-DF2": 0.27, "ωB97M-V": 0.28}, "agreement": "The slab's 5 methods with dispersion agree on the sign, and span 0.19 eV, or 61% of r²SCAN+rVV10's value."}], "states": [{"state": "the path's start", "is": "a minimum", "energy_eV": -0.71, "lengths_Å": {"H127–O105": 2.29, "Si81–S117": 4.22, "S117–H127": 1.35, "Si81–O105": 1.62}, "bonded_neighbours_Å": {"Si81": "O85 1.62, O78 1.62, O57 1.62, O105 1.62", "O105": "H109 0.96, Si81 1.62", "S117": "H127 1.35, C116 1.83", "H127": "S117 1.35"}, "bader_charges_e": {"Si81": 3.35, "O105": -1.45, "S117": -0.06, "H127": 0.02, "sum over the atoms from the gas": 0.07}, "gap_eV": {"r²SCAN+rVV10": 4.91, "HSE06-D3(BJ)": 5.68}, "dipole_e_Å": 0.09}, {"state": "saddle 1", "is": "a saddle", "energy_eV": 0.84, "lengths_Å": {"H127–O105": 1.1, "Si81–S117": 2.57, "S117–H127": 1.77, "Si81–O105": 1.74}, "angles_deg": {"S117–H127–O105": 131, "Si81–O105–H127": 99, "H127–S117–Si81": 58, "O105–Si81–S117": 72}, "imaginary_wavenumber_per_cm": 519, "bonded_neighbours_Å": {"Si81": "O78 1.62, O85 1.63, O57 1.67, O105 1.74, S117 2.57", "O105": "H109 0.99, H127 1.10, Si81 1.74", "S117": "C116 1.82, Si81 2.57", "H127": "O105 1.10"}, "bader_charges_e": {"Si81": 3.3, "O105": -1.41, "S117": -0.6, "H127": 0.56}, "gap_eV": {"r²SCAN+rVV10": 4.51, "HSE06-D3(BJ)": 5.23}, "dipole_e_Å": 0.19}, {"state": "intermediate 1", "is": "a minimum", "energy_eV": 0.75, "lengths_Å": {"H127–O105": 0.98, "Si81–S117": 2.35, "S117–H127": 2.2, "Si81–O105": 1.83}}, {"state": "saddle 2", "is": "a saddle", "energy_eV": 0.83, "lengths_Å": {"H127–O105": 0.97, "Si81–S117": 2.25, "S117–H127": 2.25, "Si81–O105": 1.98}, "angles_deg": {"S117–H127–O105": 108, "Si81–O105–H127": 107, "H127–S117–Si81": 66, "O105–Si81–S117": 80}, "imaginary_wavenumber_per_cm": 51, "bonded_neighbours_Å": {"Si81": "O78 1.63, O85 1.65, O57 1.68, O105 1.98, S117 2.25", "O105": "H127 0.97, H109 0.99, Si81 1.98", "S117": "C116 1.82, Si81 2.25", "H127": "O105 0.97"}, "bader_charges_e": {"Si81": 3.23, "O105": -1.31, "S117": -0.74, "H127": 0.62}, "gap_eV": {"r²SCAN+rVV10": 4.31, "HSE06-D3(BJ)": 5.05}, "dipole_e_Å": 0.2}, {"state": "the path's end", "is": "a minimum", "energy_eV": 0.38, "lengths_Å": {"H127–O105": 0.96, "Si81–S117": 2.13, "S117–H127": 2.67, "Si81–O105": 2.5}, "bonded_neighbours_Å": {"Si81": "O85 1.63, O57 1.64, O78 1.64, S117 2.13", "O105": "H127 0.96, H109 0.97", "S117": "C116 1.83, Si81 2.13", "H127": "O105 0.96"}, "bader_charges_e": {"Si81": 3.23, "O105": -1.2, "S117": -0.78, "H127": 0.6}, "gap_eV": {"r²SCAN+rVV10": 4.78, "HSE06-D3(BJ)": 5.49}, "dipole_e_Å": 0.21}, {"state": "the surface after the step", "is": "a minimum", "lengths_Å": {"Si81–S117": 2.12}, "bonded_neighbours_Å": {"Si81": "O85 1.62, O78 1.62, O57 1.62, S117 2.12", "S117": "C116 1.85, Si81 2.12"}, "bader_charges_e": {"Si81": 3.24, "S117": -0.83}, "gap_eV": {"r²SCAN+rVV10": 5.2, "HSE06-D3(BJ)": 5.94}, "band_edges_from_the_vacuum_eV": {"r²SCAN+rVV10": {"highest_filled": -6.48, "lowest_empty": -1.28}, "HSE06-D3(BJ)": {"highest_filled": -7.06, "lowest_empty": -1.12}}, "dipole_e_Å": 0.16}, {"state": "the leaving gas", "is": "a molecule of H₂O", "lengths_Å": {"H127–O105": 0.96}, "bonded_neighbours_Å": {"O105": "H127 0.96, H109 0.96", "H127": "O105 0.96"}, "bader_charges_e": {"O105": -1.14, "H127": 0.57}, "homo_lumo_gap_eV": {"r²SCAN+rVV10": 7.22, "HSE06-D3(BJ)": 7.97}}], "vibrations_at_its_top": {"method": "r²SCAN+rVV10, harmonic, with imaginary wavenumbers written as negative", "moving_atoms": "C4H12O3SSi", "zero_point_energy_less_the_reactants_eV": -0.0, "wavenumbers_per_cm": [3659, 3197, 3085, 3081, 3064, 3053, 3030, 3026, 3009, 2996, 2992, 1934, 1508, 1498, 1492, 1477, 1461, 1395, 1381, 1341, 1322, 1307, 1248, 1230, 1170, 1116, 1081, 1064, 1025, 1023, 996, 965, 916, 901, 892, 776, 749, 737, 728, 704, 656, 603, 542, 492, 446, 404, 350, 335, 289, 284, 250, 232, 204, 174, 165, 142, 136, 127, 93, 71, 68, 17, -520]}, "positions_Å": {"saddle 1": "O57 5.26 11.16 11.67; O78 3.63 12.93 12.41; Si81 5.01 12.25 12.91; O85 6.34 13.18 12.83; O105 4.97 11.00 14.12; H109 4.94 10.01 13.99; C113 9.53 12.68 16.43; C114 8.37 13.68 16.40; C115 7.06 13.02 15.99; C116 5.95 14.04 15.78; S117 4.39 13.34 15.16; H118 9.35 11.90 17.17; H119 9.65 12.17 15.47; H120 10.48 13.16 16.70; H121 8.59 14.48 15.69; H122 8.27 14.16 17.37; H123 7.22 12.46 15.07; H124 6.75 12.29 16.75; H125 6.27 14.80 15.06; H126 5.72 14.55 16.72; H127 4.67 11.60 15.00", "the surface after the step": "O57 5.29 11.16 11.64; O78 3.73 13.08 12.42; Si81 5.09 12.29 12.79; O85 6.33 13.33 12.83; C113 10.07 11.71 16.02; C114 8.68 12.29 16.24; C115 7.63 11.61 15.38; C116 6.25 12.16 15.66; S117 4.88 11.38 14.69; H118 10.09 10.64 16.24; H119 10.38 11.83 14.98; H120 10.82 12.21 16.65; H121 8.69 13.37 16.03; H122 8.41 12.19 17.30; H123 7.87 11.77 14.32; H124 7.64 10.53 15.55; H125 6.19 13.23 15.49; H126 5.96 11.97 16.70"}}, {"sort": "scission of its S–H bond", "equation": "BuSH → SBu* + H*, by S–H scission, opening one of the face's Si–O bonds", "reacting_bonds": {"where_the_path's_search_began": "with the molecule's H brought to an O atom bonded to two Si, and its S to a Si atom bonded to four O, across the bond between those", "bonds_to_form": ["H127–O86", "S117–Si82"], "bonds_to_break": ["S117–H127", "O86–Si82"]}, "outcome": "One saddle was found on the path.", "values": [{"quantity": "barrier, from the bound molecule to the highest saddle", "eV": {"r²SCAN+rVV10": 1.86, "HSE06-D3(BJ)": 1.89, "optB88-vdW": 1.84, "rev-vdW-DF2": 1.76, "ωB97M-V": 1.98}, "agreement": "The slab's 5 methods with dispersion span 0.22 eV, or 12% of r²SCAN+rVV10's value."}, {"quantity": "energy of the highest saddle, from the reactants apart", "eV": {"r²SCAN+rVV10": 1.16, "HSE06-D3(BJ)": 1.12, "optB88-vdW": 1.0, "rev-vdW-DF2": 1.11, "ωB97M-V": 1.3}, "agreement": "The slab's 5 methods with dispersion agree on the sign, and span 0.30 eV, or 26% of r²SCAN+rVV10's value."}, {"quantity": "reaction energy with all the products on the surface, from the reactants apart", "eV": {"r²SCAN+rVV10": 0.96, "HSE06-D3(BJ)": 0.88, "optB88-vdW": 0.87, "rev-vdW-DF2": 1.0, "ωB97M-V": 1.01}, "agreement": "The slab's 5 methods with dispersion agree on the sign, and span 0.14 eV, or 15% of r²SCAN+rVV10's value."}], "states": [{"state": "the saddle", "is": "a saddle", "energy_eV": 1.16, "lengths_Å": {"H127–O86": 1.11, "S117–Si82": 2.39, "S117–H127": 1.74, "O86–Si82": 1.86}, "angles_deg": {"S117–H127–O86": 134, "Si82–O86–H127": 90, "H127–S117–Si82": 61, "O86–Si82–S117": 76}, "imaginary_wavenumber_per_cm": 287, "bonded_neighbours_Å": {"Si82": "O80 1.63, O106 1.66, O58 1.68, O86 1.86, S117 2.39", "O86": "H127 1.11, Si62 1.66, Si82 1.86", "S117": "H127 1.74, C116 1.83, Si82 2.39", "H127": "O86 1.11, S117 1.74"}, "bader_charges_e": {"Si82": 3.25, "O86": -1.55, "S117": -0.62, "H127": 0.54, "sum over the atoms from the gas": 0.0}, "gap_eV": {"r²SCAN+rVV10": 4.88, "HSE06-D3(BJ)": 5.62}, "dipole_e_Å": 0.1}, {"state": "the path's end", "is": "a minimum", "energy_eV": 0.96, "lengths_Å": {"H127–O86": 0.97, "S117–Si82": 2.17, "S117–H127": 2.11, "O86–Si82": 2.65}, "bonded_neighbours_Å": {"Si82": "O80 1.62, O58 1.64, O106 1.64, S117 2.17", "O86": "H127 0.97, Si62 1.60", "S117": "C116 1.83, Si82 2.17", "H127": "O86 0.97"}, "bader_charges_e": {"Si82": 3.2, "O86": -1.47, "S117": -0.75, "H127": 0.61, "sum over the atoms from the gas": -0.04}, "gap_eV": {"r²SCAN+rVV10": 4.97, "HSE06-D3(BJ)": 5.74}, "dipole_e_Å": 0.2}]}], "rates": {"about": "Rates are by transition-state theory, from each named method's energies on r²SCAN+rVV10's structures, with a value for each temperature. The spread is the range of the methods' logarithms. rev-vdW-DF2 and optB88-vdW are close kin, so their agreement shows little. Gases are ideal, with their translation, rigid rotation, symmetry number and spin. Calculated vibrations are r²SCAN+rVV10's harmonic ones, of the whole molecule and of the surface's light atoms that it engages. A small imaginary one counts as real, and any under 50 cm⁻¹ is raised to that. Estimated vibrations come from a rule of ours, which turns a gas's rigid motions into soft vibrations and is fitted to calculated ones, so their prefactors are only typical ones. On 919 calculated states, most of them outside that fit, it misses the free energy's thermal part by 12% on average (about 13-fold in a rate at 280 °C), and by far more with bulky ligands, so it's shifted to match a like calculated state where there is one. Every site is taken to cover 0.2 nm², to match the calculated one, to ignore its neighbours and to trap each molecule that strikes it while it's empty. Desorption follows from that by detailed balance. “At once” marks a constant over kT/h, about 10¹³ s⁻¹, where this theory fails and no spread is given. A reaction's rate is how fast an unreacted site is converted for good, if that were its only reaction. A product can fall back until its by-product leaves, or until a further step uses it up, which is assumed to take a second. Only the time that a site spends unreacted is counted, so a rate can exceed that step's. The rate includes the wait for a molecule, so it can't exceed the collisions, and methods that all reach that limit may still differ on the barrier. Tunnelling, other conformers and a weakly bound molecule's free gliding are left out, so the spread isn't the whole error. These are single steps on an ideal face, and not rates of growth.", "celsius": [150, 250, 350, 450], "gas_pressure_Pa": 10, "log10_collisions_with_a_site_per_second": [4.4, 4.4, 4.3, 4.3], "the_whole_molecule": {"vibrations": "calculated", "entropy_of_adsorption_J_per_mol_K_at_250_C_and_1_bar": -179, "desorption": {"log10_prefactor_per_second_at_250_C": 17.5, "arrhenius_activation_energy_eV_at_250_C": {"r²SCAN+rVV10": 0.59, "rev-vdW-DF2": 0.53, "optB88-vdW": 0.71, "HSE06-D3(BJ)": 0.65, "ωB97M-V": 0.56}, "log10_rate_constant_per_second": {"r²SCAN+rVV10": [10.4, 11.8, 12.7, "at once"], "rev-vdW-DF2": [11.1, 12.3, "at once", "at once"], "optB88-vdW": [9.0, 10.6, 11.7, 12.5], "HSE06-D3(BJ)": [9.7, 11.2, 12.2, 12.9], "ωB97M-V": [10.8, 12.1, 12.9, "at once"], "spread": [2.1, 1.7, null, null]}}, "log10_share_of_sites_taken_if_it_did_not_react": {"r²SCAN+rVV10": [-6.0, -7.4, -8.3, -9.0], "rev-vdW-DF2": [-6.7, -8.0, -8.8, -9.4], "optB88-vdW": [-4.5, -6.2, -7.4, -8.2], "HSE06-D3(BJ)": [-5.3, -6.8, -7.9, -8.6], "ωB97M-V": [-6.3, -7.7, -8.6, -9.2], "spread": [2.2, 1.8, 1.4, 1.2]}}, "reactions": [{"equation": "OH* + BuSH → SBu* + H₂O", "vibrations": "calculated", "over_its_transition_state_from_the_bound_molecule": {"log10_prefactor_per_second_at_250_C": 11.7, "arrhenius_activation_energy_eV_at_250_C": {"r²SCAN+rVV10": 1.48, "rev-vdW-DF2": 1.42, "optB88-vdW": 1.5, "HSE06-D3(BJ)": 1.49, "ωB97M-V": 1.6}, "log10_rate_constant_per_second": {"r²SCAN+rVV10": [-5.9, -2.5, -0.3, 1.4], "rev-vdW-DF2": [-5.1, -1.9, 0.3, 1.9], "optB88-vdW": [-6.1, -2.7, -0.4, 1.3], "HSE06-D3(BJ)": [-6.1, -2.7, -0.4, 1.3], "ωB97M-V": [-7.4, -3.7, -1.2, 0.5], "spread": [2.3, 1.8, 1.5, 1.4]}}, "log10_reverse_rate_constant_per_second": {"r²SCAN+rVV10": [8.5, 9.2, 9.7, 10.1], "rev-vdW-DF2": [10.0, 10.4, 10.7, 10.9], "optB88-vdW": [9.1, 9.7, 10.1, 10.4], "HSE06-D3(BJ)": [8.6, 9.3, 9.8, 10.1], "ωB97M-V": [6.7, 7.8, 8.5, 9.0], "spread": [3.3, 2.6, 2.2, 1.9]}, "log10_chance_that_a_colliding_molecule_reacts_before_it_leaves": {"r²SCAN+rVV10": [-16.3, -14.3, -13.0, -11.9], "rev-vdW-DF2": [-16.2, -14.3, -12.9, -11.9], "optB88-vdW": [-15.1, -13.3, -12.1, -11.2], "HSE06-D3(BJ)": [-15.8, -13.9, -12.6, -11.6], "ωB97M-V": [-18.1, -15.8, -14.2, -13.0], "spread": [3.0, 2.5, 2.1, 1.8]}, "log10_rate_per_site_per_second_if_it_were_the_only_reaction": {"r²SCAN+rVV10": [-11.9, -10.0, -8.6, -7.6], "rev-vdW-DF2": [-11.8, -9.9, -8.5, -7.6], "optB88-vdW": [-10.7, -9.0, -7.8, -6.9], "HSE06-D3(BJ)": [-11.3, -9.5, -8.2, -7.3], "ωB97M-V": [-13.7, -11.4, -9.8, -8.7], "spread": [3.0, 2.4, 2.0, 1.8]}}, {"equation": "BuSH → SBu* + H*, by S–H scission, opening one of the face's Si–O bonds", "note": "By r²SCAN+rVV10 at 150 °C its product mostly falls back, so its rate rests on the assumed further step, and would be higher if that is quicker.", "vibrations": "calculated and estimated", "over_its_transition_state_from_the_bound_molecule": {"log10_prefactor_per_second_at_250_C": 11.7, "log10_rate_constant_per_second": {"r²SCAN+rVV10": [-9.7, -5.6, -2.8, -0.8], "rev-vdW-DF2": [-8.5, -4.6, -2.0, -0.1], "optB88-vdW": [-9.4, -5.3, -2.6, -0.6], "HSE06-D3(BJ)": [-10.0, -5.9, -3.1, -1.0], "ωB97M-V": [-11.1, -6.8, -3.8, -1.7], "spread": [2.6, 2.2, 1.8, 1.6]}}, "log10_rate_per_site_per_second_if_it_were_the_only_reaction": {"r²SCAN+rVV10": [-26.7, -24.4, -22.8, -21.7], "rev-vdW-DF2": [-27.1, -24.8, -23.2, -22.0], "optB88-vdW": [-25.5, -23.5, -22.1, -21.1], "HSE06-D3(BJ)": [-25.7, -23.6, -22.2, -21.1], "ωB97M-V": [-27.2, -24.8, -23.2, -22.0], "spread": [1.7, 1.3, 1.1, 0.9]}}]}, "run_times": ["placing of the adsorbate's starts, by geometry alone: 5 s on 4 vCPUs (AMD EPYC).", "relaxations with a learned potential, and not DFT, 2 runs (127 atoms): 2 to 34 s each on one shared H100.", "anneals by molecular dynamics, and relaxations with a learned potential, and not DFT, 3 runs (124 to 127 atoms): 25 to 56 s each on one shared H100.", "search for poses with the learned potential PET-MAD-S 1.6.0 and D3 (127 atoms): 1,985 s on 16 vCPUs (AMD EPYC).", "r²SCAN+rVV10 relaxation, with the learned potential PET-MAD choosing the steps, 13 runs (112 to 127 atoms): 41 to 174 s each on 16 vCPUs (AMD EPYC, Intel Xeon).", "r²SCAN+rVV10 single point, with a search for lower electronic states, 15 runs (112 to 127 atoms): 52 to 192 s each on 16 vCPUs (AMD EPYC, Intel Xeon).", "r²SCAN+rVV10 relaxation of a molecule in the DFT code, with the learned potential PET-MAD choosing the steps, 2 runs (3 to 15 atoms): 14 to 25 s each on 8 vCPUs (AMD EPYC).", "r²SCAN+rVV10 single point of a molecule in the DFT code, with a search for lower electronic states, 2 runs (3 to 15 atoms): 35 to 36 s each on 8 vCPUs (AMD EPYC, Intel Xeon).", "search for the step's paths with the learned potential PET-MAD and D3(BJ), 2 runs (127 atoms): 5,159 to 8,825 s each on 16 vCPUs (AMD EPYC).", "first guesses at the step's saddles with the learned potential PET-MAD and D3(BJ), 2 runs (127 atoms): 564 to 654 s each on 16 vCPUs (AMD EPYC).", "searches for saddles and their ends with a learned potential, and not DFT, 6 runs (127 atoms): 40 to 264 s each on one shared H100.", "turning groups about their bonds, with no energies, 2 runs: 3 to 5 s each on 4 vCPUs (Intel Xeon).", "checks of the proposed structures with the learned potential PET-MAD and D3(BJ), 2 runs (127 atoms): 158 to 292 s each on 8 vCPUs (AMD EPYC).", "r²SCAN+rVV10 search for saddles and their ends in the DFT code, with the learned potential PET-MAD choosing the steps, 2 runs (127 atoms): 959 to 1,136 s each on 32 vCPUs (AMD EPYC, Intel Xeon).", "rev-vdW-DF2 single point of a molecule in the DFT code, with a search for lower electronic states, 2 runs (3 to 15 atoms): 18 to 35 s each on 8 vCPUs (AMD EPYC, Intel Xeon).", "optB88-vdW single point of a molecule in the DFT code, with a search for lower electronic states, 2 runs (3 to 15 atoms): 14 to 18 s each on 8 vCPUs (AMD EPYC, Intel Xeon).", "HSE06-D3(BJ) single point of a molecule in the DFT code, with a search for lower electronic states, 2 runs (3 to 15 atoms): 21 to 37 s each on 8 vCPUs (AMD EPYC, Intel Xeon).", "ωB97M-V single point of a molecule in the DFT code, with a search for lower electronic states, 2 runs (3 to 15 atoms): 61 to 106 s each on 8 vCPUs (AMD EPYC, Intel Xeon).", "rev-vdW-DF2 single point, with a search for lower electronic states (112 atoms): 120 s on 16 vCPUs (AMD EPYC).", "optB88-vdW single point, with a search for lower electronic states (112 atoms): 38 s on 16 vCPUs (AMD EPYC).", "HSE06-D3(BJ) single point, with a search for lower electronic states (112 atoms): 205 s on 16 vCPUs (AMD EPYC).", "ωB97M-V single point, with a search for lower electronic states (112 atoms): 450 s on 16 vCPUs (AMD EPYC).", "rev-vdW-DF2 single points on 5 structures in the DFT code, with a search for lower electronic states (127 atoms): 532 s on 16 vCPUs (Intel Xeon).", "optB88-vdW single points on 5 structures in the DFT code, with a search for lower electronic states (127 atoms): 223 s on 16 vCPUs (AMD EPYC).", "HSE06-D3(BJ) single points on 5 structures in the DFT code, with a search for lower electronic states (127 atoms): 1,621 s on 16 vCPUs (Intel Xeon).", "ωB97M-V single points on 5 structures in the DFT code, with a search for lower electronic states (127 atoms): 4,752 s on 16 vCPUs (Intel Xeon).", "rev-vdW-DF2 single points on 3 structures in the DFT code, with a search for lower electronic states (127 atoms): 161 s on 16 vCPUs (AMD EPYC).", "optB88-vdW single points on 3 structures in the DFT code, with a search for lower electronic states (127 atoms): 146 s on 16 vCPUs (AMD EPYC).", "HSE06-D3(BJ) single points on 3 structures in the DFT code, with a search for lower electronic states (127 atoms): 724 s on 16 vCPUs (AMD EPYC).", "ωB97M-V single points on 3 structures in the DFT code, with a search for lower electronic states (127 atoms): 2,895 s on 16 vCPUs (AMD EPYC).", "r²SCAN+rVV10 force constants by finite differences in the DFT code, 11 runs (112 to 127 atoms): 183 to 2,434 s each on 16 vCPUs (AMD EPYC, Intel Xeon).", "r²SCAN+rVV10 force constants by finite differences in the DFT code, 2 runs (3 to 15 atoms): 120 to 478 s each on 8 vCPUs (AMD EPYC, Intel Xeon)."]}